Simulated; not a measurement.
{"formula": "Ag2HgSiS4", "space_group": "Pmn2_1", "property": "point defect", "of": {"defect": "Ag on Hg's site"}, "method": {"name": "DD-RSH-CAM supercell at one k-point, with the atoms held where r²SCAN left them after a search in PBEsol, and corrected for its size", "program": "VASP 6.6.1, with our DFT code for the band gap and the permittivities, and pydefect 0.10.1 for the correction"}, "notes": ["Charges from +3 to −3 were calculated, in a supercell of 48 atoms whose images lie 9.7 Å apart. There, at one mean-value k-point, away from Γ, VASP relaxed 24 defect structures with PBEsol, and then, with r²SCAN, the best at each charge that the defect held. A relaxation stops, often at its first step in the second functional, once it is predicted to gain under 4 meV more in the first or 8 meV in the second, and that gain is counted. One that runs out of steps may have up to 50 meV left. The size correction (after Kumagai and Oba) uses a static permittivity of 9.7 to 16.7 by axis.", "Where Ag has a partly filled d or f shell, its levels are less sure, since its structures and spins come from semilocal functionals, and a hybrid too can misplace such a shell.", "Only the nearest neighbours are listed, so longer bonds may be left out.", "The remaining notes are on the crystal's structure and ground state.", "r²SCAN puts Cu's and Ag's filled d levels too high, so such a compound's gap is typically 0.6 to 1.1 eV too narrow, and can close."], "caution": "Some of these results are doubtful; see the notes after them.", "values": {"host_band_gap_eV": 2.08, "stable_charges": [0, -1], "transition_levels": [{"charges": "0/-1", "above_valence_band_eV": null, "below_conduction_band_eV": null}]}, "structure": {"cell": {"a": 7.665, "b": 7.04, "c": 6.636}, "sites": [["Ag", "4b", 0.2412, 0.1707, 0], ["Hg", "2a", 0, 0.3673, 0.4858], ["Si", "2a", 0, 0.6756, 0.9825], ["S", "2a", 0, 0.3913, 0.8726], ["S", "2a", 0, 0.6852, 0.3037], ["S", "4b", 0.2252, 0.827, 0.8778]], "relaxed_in": "r²SCAN", "starting_structure": "a guess, made by putting other elements into another crystal's structure, and relaxing or resizing it with learned potentials"}, "ground_state": {"method": "r²SCAN", "program": "our DFT code", "energy_above_hull_meV_per_atom": 0, "magnetic_order": "none"}, "notes_on_the_results": {"notes": ["VASP then ran DD-RSH-CAM on six of the defect's structures and on the perfect cell, with the atoms held. Those are the states that were stable in r²SCAN or might become so, with any other spin that lay lowest in PBEsol but that neither of the two could hold, and the hybrid hasn't tested any other charge. The valence-band top is the perfect cell's highest level, moved by r²SCAN's step from its k-point to the true top, and the gap of 2.1 eV is DD-RSH-CAM's by our DFT code. These values leave out spin–orbit coupling, which hardly changes the ground state's gap. DD-RSH-CAM's share of exact exchange falls from 100% at short range to 15% at long range, which is the inverse of the crystal's electronic permittivity, and is half way between at 0.4 Å.", "A carrier that is widely spread in r²SCAN isn't shown to be localised in the hybrid. In so small a cell its exchange with itself and the size correction then make its level too deep, so that isn't settled. In our tests such acceptors came out 0.15 to 0.35 eV deeper than measured.", "As the Fermi level rises through the gap, the defect's charge goes from 0 to −1. (0/−1) isn't settled, and came out 0.25 eV above the valence-band top and 1.83 eV below the conduction-band bottom. No positive state was found to be stable in the gap (though the crossing (+1/0) lies only 0.02 eV inside the valence band).", "Counting from the valence-band top, the study from r²SCAN's energies, in HSE06's gap of 1.7 eV, has (0/−1) shallow, about 0.074 eV from the valence-band top by a hydrogen-like model.", "At a charge of −1, it has 4 S at 2.54 to 2.60 Å, where Hg had 4 S at 2.54 to 2.61 Å. At a charge of 0, with one unpaired electron and 39% of the atoms' spin on four S, it has 4 S at 2.52 to 2.58 Å, where Hg had 4 S at 2.54 to 2.61 Å.", "At a charge of +1, DD-RSH-CAM leaves a force of 0.8 eV/Å, net of any in the perfect cell, on an atom of a localised state that misses being stable by 0.02 eV, so that state might gain up to some tenths of an eV by relaxing."], "on_the_method": {"known_error": "This sort of defect wasn't checked systematically, but donors' levels deeper than 0.1 eV were 0.4 eV from measured ones on average, and anion vacancies' 0.2 eV."}}, "run_times": {"this_property": ["Our DFT code, r²SCAN DFPT permittivity and Born charges with their ground state (16 atoms, 72 k-points, 294-point k-mesh for the density and further k-points of its own for the field's response): 2.4 min on 16 vCPUs (AMD EPYC).", "Our DFT code, RPA@r²SCAN dielectric matrix at one q-point with its ground state (16 atoms, 2 k-points, 1,494 empty bands, 150 eV screening cutoff): 44 s on 16 vCPUs (AMD EPYC).", "Our DFT code, DD-RSH-CAM single point (16 atoms, 54 k-points): 3.5 min on 16 vCPUs (AMD EPYC).", "Our DFT code, r²SCAN single point (16 atoms, 36 k-points): 14 s on 4 vCPUs (AMD EPYC).", "Our DFT code, HSE06 single point (16 atoms, 54 k-points): 2.8 min on 16 vCPUs (AMD EPYC).", "Our DFT code, r²SCAN single point with band energies (16 atoms, 54 k-points, bands at 4 k-points): 20 s on 4 vCPUs (AMD EPYC).", "Our DFT code, r²SCAN DFPT Γ-point phonons, permittivity and Born charges with their ground state (16 atoms, 72 k-points, 294-point k-mesh for the density and further k-points of its own for the field's response): 4.0 min on 16 vCPUs (AMD EPYC).", "Our DFT code, r²SCAN DFPT Γ-point phonons with their ground state (16 atoms, 250 k-points): 3.8 min on 16 vCPUs (AMD EPYC).", "pydefect, finite-size charge corrections, 32 runs: 2 to 3 s each on 4 vCPUs, summing to 74 s.", "Its runs, timed or not, include those on the perfect crystal, and the semilocal search for the defect's structures."]}}